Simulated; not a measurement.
{"series": "Responses to fields and strains: Fluorite oxides with 2 Al on cation sites and 2 Ta on cation sites, in a cell of 32 formula units, as a (001) film at 0% strain", "what_changes": "the host", "about": "These values are gathered from the members' own records, and the series may have further members that aren't given here. A pair of members is compared in the methods that have both. The methods disagree on it if two put it in opposite orders, each by more than any stated margin, and it's otherwise too close to tell if one is within that margin. Signs are counted likewise. A percentage is null where the mean size is within the margin. Agreement between methods doesn't show that they're right.", "quantities": [{"quantity": "the polar phase's static permittivity normal to the film", "methods_and_checks": ["DFT, for one domain at 0 K, from structures that the learned potential PET-MAD proposed. Each functional has its own relaxations. Against measurements, the static permittivity of stress-free cells in r²SCAN+rVV10 had errors of −31 to +145% (8 values) in HfO2 and its alloys and −11 to +27% (6 values) in ZrO2 and its alloys."], "members": [{"member": "Hf0.5Zr0.5O2", "r²SCAN+rVV10": 25.4, "r²SCAN": 26.8, "PBEsol": 26.1, "LDA": 24.2}, {"member": "HfO2", "r²SCAN+rVV10": 23.0, "r²SCAN": 24.4, "PBEsol": 23.9, "LDA": 22.2}, {"member": "ZrO2", "r²SCAN+rVV10": 29.4, "r²SCAN": 31.2, "PBEsol": 29.7, "LDA": 27.4}], "agreement": {"margin": 0.3, "all methods": {"on_each_member's_sign": {"agree": 3, "disagree": 0}, "on_each_pair's_order": {"agree": 3, "disagree": 0}}, "r²SCAN against r²SCAN+rVV10": {"on_each_member's_sign": {"agree": 3, "disagree": 0}, "on_each_pair's_order": {"agree": 3, "disagree": 0}, "mean_difference": 1.53, "mean_absolute_difference_as_percent_of_the_mean_size": 5.9, "mean_absolute_difference_in_changes_between_members_as_percent_of_their_mean_size": 6.3}, "PBEsol against r²SCAN+rVV10": {"on_each_member's_sign": {"agree": 3, "disagree": 0}, "on_each_pair's_order": {"agree": 3, "disagree": 0}, "mean_difference": 0.633, "mean_absolute_difference_as_percent_of_the_mean_size": 2.4, "mean_absolute_difference_in_changes_between_members_as_percent_of_their_mean_size": 9.4}, "LDA against r²SCAN+rVV10": {"on_each_member's_sign": {"agree": 3, "disagree": 0}, "on_each_pair's_order": {"agree": 3, "disagree": 0}, "mean_difference": -1.33, "mean_absolute_difference_as_percent_of_the_mean_size": 5.1, "mean_absolute_difference_in_changes_between_members_as_percent_of_their_mean_size": 18.7}}}, {"quantity": "the polar phase's e33, in C/m²", "methods_and_checks": ["DFT, for one domain at 0 K, from structures that the learned potential PET-MAD proposed. Each functional has its own relaxations. Signs are for an axis along the polarisation, as counted from the fluorite structure. This quantity wasn't checked against measurements in HfO2 or ZrO2."], "members": [{"member": "Hf0.5Zr0.5O2", "r²SCAN+rVV10": -1.64, "r²SCAN": -1.61, "PBEsol": -1.55, "LDA": -1.67}, {"member": "HfO2", "r²SCAN+rVV10": -1.52, "r²SCAN": -1.53, "PBEsol": -1.46, "LDA": -1.54}, {"member": "ZrO2", "r²SCAN+rVV10": -1.79, "r²SCAN": -1.73, "PBEsol": -1.67, "LDA": -1.84}], "agreement": {"margin": 0.015, "all methods": {"on_each_member's_sign": {"agree": 3, "disagree": 0}, "on_each_pair's_order": {"agree": 3, "disagree": 0}}, "r²SCAN against r²SCAN+rVV10": {"on_each_member's_sign": {"agree": 3, "disagree": 0}, "on_each_pair's_order": {"agree": 3, "disagree": 0}, "mean_difference": 0.0267, "mean_absolute_difference_as_percent_of_the_mean_size": 2.0, "mean_absolute_difference_in_changes_between_members_as_percent_of_their_mean_size": 25.9}, "PBEsol against r²SCAN+rVV10": {"on_each_member's_sign": {"agree": 3, "disagree": 0}, "on_each_pair's_order": {"agree": 3, "disagree": 0}, "mean_difference": 0.09, "mean_absolute_difference_as_percent_of_the_mean_size": 5.5, "mean_absolute_difference_in_changes_between_members_as_percent_of_their_mean_size": 22.2}, "LDA against r²SCAN+rVV10": {"on_each_member's_sign": {"agree": 3, "disagree": 0}, "on_each_pair's_order": {"agree": 3, "disagree": 0}, "mean_difference": -0.0333, "mean_absolute_difference_as_percent_of_the_mean_size": 2.0, "mean_absolute_difference_in_changes_between_members_as_percent_of_their_mean_size": 11.1}}}, {"quantity": "the polar phase's d33 with its plane clamped, in pm/V", "methods_and_checks": ["DFT, for one domain at 0 K, from structures that the learned potential PET-MAD proposed. Each functional has its own relaxations. Signs are for an axis along the polarisation, as counted from the fluorite structure. This quantity wasn't checked against measurements in HfO2 or ZrO2."], "members": [{"member": "Hf0.5Zr0.5O2", "r²SCAN+rVV10": -4.22, "r²SCAN": -4.21, "PBEsol": -4.17, "LDA": -4.31}, {"member": "HfO2", "r²SCAN+rVV10": -3.77, "r²SCAN": -3.84, "PBEsol": -3.8, "LDA": -3.83}, {"member": "ZrO2", "r²SCAN+rVV10": -4.76, "r²SCAN": -4.68, "PBEsol": -4.62, "LDA": -4.89}], "agreement": {"margin": 0.05, "all methods": {"on_each_member's_sign": {"agree": 3, "disagree": 0}, "on_each_pair's_order": {"agree": 3, "disagree": 0}}, "r²SCAN against r²SCAN+rVV10": {"on_each_member's_sign": {"agree": 3, "disagree": 0}, "on_each_pair's_order": {"agree": 3, "disagree": 0}, "mean_difference": 0.00667, "mean_absolute_difference_as_percent_of_the_mean_size": 1.3, "mean_absolute_difference_in_changes_between_members_as_percent_of_their_mean_size": 15.2}, "PBEsol against r²SCAN+rVV10": {"on_each_member's_sign": {"agree": 3, "disagree": 0}, "on_each_pair's_order": {"agree": 3, "disagree": 0}, "mean_difference": 0.0533, "mean_absolute_difference_as_percent_of_the_mean_size": 1.7, "mean_absolute_difference_in_changes_between_members_as_percent_of_their_mean_size": 17.2}, "LDA against r²SCAN+rVV10": {"on_each_member's_sign": {"agree": 3, "disagree": 0}, "on_each_pair's_order": {"agree": 3, "disagree": 0}, "mean_difference": -0.0933, "mean_absolute_difference_as_percent_of_the_mean_size": 2.2, "mean_absolute_difference_in_changes_between_members_as_percent_of_their_mean_size": 7.1}}}, {"quantity": "the tetragonal phase's static permittivity normal to the film, with its fourfold axis in the film's plane", "methods_and_checks": ["DFT, for one domain at 0 K, from structures that the learned potential PET-MAD proposed. Each functional has its own relaxations. Against measurements, the static permittivity of stress-free cells in r²SCAN+rVV10 had errors of −31 to +145% (8 values) in HfO2 and its alloys and −11 to +27% (6 values) in ZrO2 and its alloys."], "members": [{"member": "Hf0.5Zr0.5O2", "note": "In every method the tetragonal cell has distorted with the cell's own period, and only 54 to 64% of the Hf and Zr that could have eight bonds keep them. That can halve its permittivity.", "r²SCAN+rVV10": 42.2, "r²SCAN": 40.2, "PBEsol": 39.2, "LDA": 38.1}, {"member": "HfO2", "note": "In every method the tetragonal cell has distorted with the cell's own period, and only 18 to 36% of the Hf and Zr that could have eight bonds keep them. That can halve its permittivity.", "r²SCAN+rVV10": 30.6, "r²SCAN": 27.4, "PBEsol": 28.8, "LDA": 34.6}, {"member": "ZrO2", "note": "In every method the tetragonal cell has distorted with the cell's own period, and only 68 to 79% of the Hf and Zr that could have eight bonds keep them. That can halve its permittivity.", "r²SCAN+rVV10": 47.6, "r²SCAN": 47.9, "PBEsol": 51.6, "LDA": 45.7}], "agreement": {"margin": 0.5, "all methods": {"on_each_member's_sign": {"agree": 3, "disagree": 0}, "on_each_pair's_order": {"agree": 3, "disagree": 0}}, "r²SCAN against r²SCAN+rVV10": {"on_each_member's_sign": {"agree": 3, "disagree": 0}, "on_each_pair's_order": {"agree": 3, "disagree": 0}, "mean_difference": -1.63, "mean_absolute_difference_as_percent_of_the_mean_size": 4.6, "mean_absolute_difference_in_changes_between_members_as_percent_of_their_mean_size": 20.6}, "PBEsol against r²SCAN+rVV10": {"on_each_member's_sign": {"agree": 3, "disagree": 0}, "on_each_pair's_order": {"agree": 3, "disagree": 0}, "mean_difference": -0.267, "mean_absolute_difference_as_percent_of_the_mean_size": 7.3, "mean_absolute_difference_in_changes_between_members_as_percent_of_their_mean_size": 41.2}, "LDA against r²SCAN+rVV10": {"on_each_member's_sign": {"agree": 3, "disagree": 0}, "on_each_pair's_order": {"agree": 3, "disagree": 0}, "mean_difference": -0.667, "mean_absolute_difference_as_percent_of_the_mean_size": 8.3, "mean_absolute_difference_in_changes_between_members_as_percent_of_their_mean_size": 47.6}}}, {"quantity": "the monoclinic phase's static permittivity normal to the film, with its long axis (when stress-free) along the film's normal and its twofold axis in the film's plane", "methods_and_checks": ["DFT, for one domain at 0 K, from structures that the learned potential PET-MAD proposed. Each functional has its own relaxations. Against measurements, the static permittivity of stress-free cells in r²SCAN+rVV10 had errors of −31 to +145% (8 values) in HfO2 and its alloys and −11 to +27% (6 values) in ZrO2 and its alloys."], "members": [{"member": "Hf0.5Zr0.5O2", "r²SCAN+rVV10": 16.1, "r²SCAN": 16.4, "PBEsol": 16.8, "LDA": 15.9}, {"member": "HfO2", "r²SCAN+rVV10": 15.3, "r²SCAN": 15.6, "PBEsol": 16.0, "LDA": 15.1}, {"member": "ZrO2", "r²SCAN+rVV10": 16.9, "r²SCAN": 17.2, "PBEsol": 17.5, "LDA": 16.5}], "agreement": {"margin": 0.2, "all methods": {"on_each_member's_sign": {"agree": 3, "disagree": 0}, "on_each_pair's_order": {"agree": 3, "disagree": 0}}, "r²SCAN against r²SCAN+rVV10": {"on_each_member's_sign": {"agree": 3, "disagree": 0}, "on_each_pair's_order": {"agree": 3, "disagree": 0}, "mean_difference": 0.3, "mean_absolute_difference_as_percent_of_the_mean_size": 1.9, "mean_absolute_difference_in_changes_between_members_as_percent_of_their_mean_size": 0.0}, "PBEsol against r²SCAN+rVV10": {"on_each_member's_sign": {"agree": 3, "disagree": 0}, "on_each_pair's_order": {"agree": 3, "disagree": 0}, "mean_difference": 0.667, "mean_absolute_difference_as_percent_of_the_mean_size": 4.1, "mean_absolute_difference_in_changes_between_members_as_percent_of_their_mean_size": 6.2}, "LDA against r²SCAN+rVV10": {"on_each_member's_sign": {"agree": 3, "disagree": 0}, "on_each_pair's_order": {"agree": 3, "disagree": 0}, "mean_difference": -0.267, "mean_absolute_difference_as_percent_of_the_mean_size": 1.7, "mean_absolute_difference_in_changes_between_members_as_percent_of_their_mean_size": 12.5}}}]}